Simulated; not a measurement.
{"formula": "HfMn2Ga5", "space_group": "I4/mmm", "property": "magnetic moments under pressure", "method": {"name": "r²SCAN, from cells of slightly less and more volume with the shape and atoms relaxed, at 0 K", "program": "dft", "known_error": "In our tests of r²SCAN on three strongly magnetic metals, the net moment's fall with pressure was within 12% of the measured one in two of them, but three times too small in YFe₂, and in 29 crystals whose d ln m/d ln V was 1 or more, another meta-GGA found no magnetic order in half, and typically differed by a factor of two in the rest."}, "notes": ["The values leave out spin–orbit coupling.", "The remaining notes are on the crystal's structure and ground state.", "r²SCAN can give a metal moments that are too large, or that the real one lacks, and can choose the wrong order."], "caution": "The crystal's structure or ground state is in some doubt; see the notes after the results.", "structure": {"cell": {"a": 3.941, "c": 15.738}, "sites": [["Hf", "2a", 0, 0, 0], ["Mn", "4e", 0, 0, 0.2424], ["Ga", "2b", 0, 0, 0.5], ["Ga", "8g", 0, 0.5, 0.1367]], "relaxed_in": "r²SCAN", "starting_structure": "a calculated one from the Alexandria database"}, "values": {"log_moment_slope_with_log_volume": 1.16, "hydrostatic_bulk_modulus_GPa": 98.7}, "ground_state": {"method": "r²SCAN", "program": "dft", "energy_above_hull_meV_per_atom": 7, "magnetic_order": "ferromagnetic", "kind_of_order_is_decided_in_this_method": false}, "notes_on_the_results": {"notes": ["With 2% less and more volume (steps of 0.02 in ln V), and the shape and atoms relaxed, in the same magnetic order, the pressure changes by +2.05 and −1.89 GPa, which is a bulk modulus of 98.7 GPa. Each 1% of volume changes a by 0.35% and c by 0.30%.", "The integral of the spin density's size, which is 0.93 μB per atom, changes by −2.41% when squeezed and by +2.22% when stretched, so d ln m/d ln V is 1.16. The net moment changes by −0.122 and +0.115 μB per formula unit.", "The remaining notes are on the crystal's structure and ground state.", "The magnetic order is undecided, since the lowest states are too close to rank with confidence."]}, "run_times": {"this_property": ["r²SCAN relaxation in a fixed cell, 5 runs (8 atoms, 800 k-points, spin-polarised): from 9 s (2 steps) to 23 s (3 steps) on 16 vCPUs, summing to 75 s."]}}